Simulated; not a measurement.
{"material": "In(101) on Ta-ended Ta₂N(10−11) (ε-Fe₂N structure)", "family": "metal films on conducting carbides and nitrides", "design": {"metal": "In(101)", "substrate": "Ta2N(10-11):Ta"}, "interface": "In(101) on Ta-ended Ta₂N(10−11) (ε-Fe₂N structure)", "metal_structure": "body-centred tetragonal", "model": "A clean film on a clean face, at 0 K. It is strained to a common cell with at least six of its atoms to a layer, and never to a smaller one or a multiple of that, even where the two lattices match, so it usually meets the face at many different sites. The work of adhesion is the work to part them, or twice the metal's surface energy if that is less. The contact angle follows from it by the Young–Dupré equation.", "method": "r²SCAN+rVV10 with PAW at 450 eV, in the DFT code. The learned potential PET-MAD searched for the face's reconstruction and the film's placing, and DFT relaxed the lowest that it found, with the ceramic's lower half held and the film's outer layers rigid. There is no dipole correction. Each material's crystal and surface energy, and an insulator's band edges, were calculated once beforehand, and aren't among this design's timed runs.", "check_against_measurements": {"summary": "The work of adhesion was compared with published wetting, mostly read at second hand (Samsonov 1980, Xiao 1996, Nicholas 1998, Frage 2002, and others). Nearly all is of liquid drops, whose works were divided by 0.78, the median ratio of the liquids' measured tensions to the calculated surface energies. Only six pairs on these crystals were scored, too few for a verdict. Changes between Ag, Cu, Co and Ni on TiN were 0.89 J/m² off, against 1.68 for predicting none. The one change of substrate was 2.7 J/m² off, against a single doubtful angle for Co on ZrN, so the least change is supported only for a change of metal. On TiN and TiC, Ag, Cu, Co and Sn came out 0.5 to 1.2 J/m² too high. Pairs that reacted in the laboratory or were disputed were left out, though some are allowed here, such as Co on TiC. The angle was not scored, and the height is unchecked. Those six are all on the rock salt structure. Two that were found later, Cu on Mo₂C and Ag on Ti₂SnC, were missed by 0.1 and 0.2 J/m². The second was calculated to wet fully, so its value is just twice silver's surface energy. The other structures are unchecked, as are films of Sb, Bi and compounds.", "properties": {"work of adhesion": {"bar": "missed, with an error in a change of 1.30 J/m² where at most 0.45 was allowed, on 4 independent changes where 8 were needed", "least_change_taken_as_resolved": "1.5 J/m²"}}}, "warnings": ["This face's ending names its highest atoms, or an ionic crystal's highest cation, which needn't make up its whole outer plane."], "caution": "Some of these results are doubtful; see the notes after them.", "work_of_adhesion_J_per_m2": 1.03, "work_to_part_J_per_m2": 3.12, "work_to_part_before_sides_relax_J_per_m2": 3.57, "work_to_part_by_PET_MAD_J_per_m2": 2.66, "given_back_as_sides_relax_J_per_m2": {"film": 0.3, "ceramic": 0.14}, "contact_angle_degrees": 0, "metal_surface_energy_J_per_m2": 0.52, "ceramic_surface_energy_mean_of_both_faces_J_per_m2": 3.28, "first_layer_above_highest_ceramic_atom_angstrom": 1.53, "first_layer_to_nearest_ceramic_atom": {"In–Ta": {"least_angstrom": 2.82, "mean_angstrom": 2.93, "film_atoms": 15, "film_atoms_near_the_least": 15, "near_means_within_angstrom": 0.35}, "In–N": {"least_angstrom": 2.57, "mean_angstrom": 3.63, "film_atoms": 15, "film_atoms_near_the_least": 2, "near_means_within_angstrom": 0.35}}, "in_the_top_angstrom_of_a_cell_of_the_bare_face": "3 Ta", "area_angstrom2": 141.8, "film_principal_strains": [0.0316, -0.0351], "angle_as_laid_between_film_shortest_in_plane_bond_and_face_shortest_repeat_degrees": 80.4, "k_mesh": [3, 2, 1], "crystals": ["Ta₂N is indexed in P-31m, with a = 5.279 Å, c = 4.921 Å, as DFT relaxed it. It started from the Materials Project's entry mp-1079438, which PET-MAD relaxed first."], "structure_relaxed_by_PET_MAD": {"cell_angstrom": [[9.147, -4.913, 0.0], [10.572, 9.826, 0.0], [0.0, 0.0, 30.266]], "elements": ["Ta", "Ta", "Ta", "Ta", "Ta", "Ta", "Ta", "Ta", "Ta", "Ta", "Ta", "Ta", "N", "N", "N", "N", "Ta", "Ta", "Ta", "Ta", "N", "N", "N", "N", "Ta", "Ta", "Ta", "Ta", "N", "N", "N", "N", "Ta", "Ta", "Ta", "Ta", "Ta", "Ta", "Ta", "Ta", "Ta", "Ta", "Ta", "Ta", "Ta", "Ta", "Ta", "Ta", "N", "N", "N", "N", "Ta", "Ta", "Ta", "Ta", "N", "N", "N", "N", "Ta", "Ta", "Ta", "Ta", "N", "N", "N", "N", "Ta", "Ta", "Ta", "Ta", "Ta", "Ta", "Ta", "Ta", "Ta", "Ta", "Ta", "Ta", "Ta", "Ta", "Ta", "Ta", "N", "N", "N", "N", "Ta", "Ta", "Ta", "Ta", "N", "N", "N", "N", "Ta", "Ta", "Ta", "Ta", "N", "N", "N", "N", "Ta", "Ta", "Ta", "Ta", "In", "In", "In", "In", "In", "In", "In", "In", "In", "In", "In", "In", "In", "In", "In", "In", "In", "In", "In", "In", "In", "In", "In", "In", "In", "In", "In", "In", "In", "In", "In", "In", "In", "In", "In", "In", "In", "In", "In", "In", "In", "In", "In", "In", "In", "In", "In", "In", "In", "In", "In", "In", "In", "In", "In", "In", "In", "In", "In", "In"], "positions_angstrom": [[5.269, 2.98, 14.723], [12.406, 2.945, 14.833], [10.4, 8.089, 14.674], [6.913, -1.645, 14.655], [11.716, -2.215, 14.133], [9.644, 2.769, 14.182], [16.803, 2.781, 14.216], [4.272, -2.158, 14.165], [9.263, -3.884, 13.715], [7.346, 0.961, 13.581], [14.527, 0.913, 13.677], [12.56, 5.876, 13.666], [2.196, 0.835, 13.306], [9.418, 0.854, 13.363], [7.449, 5.789, 13.309], [14.644, 5.765, 13.273], [4.316, 0.708, 13.031], [11.491, 0.773, 13.042], [9.536, 5.703, 13.026], [16.768, 5.661, 13.083], [5.805, 2.241, 12.803], [12.997, 2.254, 12.868], [11.046, 7.194, 12.841], [7.68, -2.636, 12.886], [9.176, -1.103, 12.635], [7.243, 3.816, 12.574], [14.427, 3.796, 12.601], [12.487, 8.751, 12.568], [11.321, -1.218, 12.282], [9.384, 3.716, 12.26], [16.559, 3.708, 12.266], [4.054, -1.232, 12.225], [4.344, 3.578, 11.958], [11.541, 3.604, 11.994], [9.563, 8.5, 11.957], [6.224, -1.366, 11.929], [1.953, 1.754, 11.363], [9.209, 1.757, 11.372], [7.237, 6.678, 11.366], [14.443, 6.664, 11.354], [6.262, 1.506, 10.87], [13.471, 1.514, 10.9], [11.533, 6.435, 10.89], [8.188, -3.39, 10.916], [11.121, -0.355, 10.278], [9.191, 4.568, 10.263], [16.405, 4.572, 10.266], [3.896, -0.355, 10.242], [13.262, -0.46, 9.996], [11.331, 4.453, 9.996], [18.548, 4.453, 9.996], [6.046, -0.46, 9.996], [8.183, -0.565, 9.728], [6.252, 4.348, 9.728], [13.469, 4.348, 9.728], [11.538, 9.261, 9.728], [2.437, 0.958, 9.438], [9.654, 0.958, 9.438], [7.723, 5.871, 9.438], [14.94, 5.871, 9.438], [3.898, 2.492, 9.107], [11.115, 2.492, 9.107], [9.184, 7.405, 9.107], [5.829, -2.422, 9.107], [6.024, 2.412, 8.883], [13.24, 2.412, 8.883], [11.31, 7.325, 8.883], [7.955, -2.501, 8.883], [10.093, -2.638, 8.646], [8.162, 2.275, 8.646], [15.379, 2.275, 8.646], [13.448, 7.188, 8.646], [5.882, 0.456, 8.083], [13.099, 0.456, 8.083], [11.168, 5.369, 8.083], [18.385, 5.369, 8.083], [2.764, 0.173, 7.452], [9.98, 0.173, 7.452], [8.05, 5.086, 7.452], [15.266, 5.086, 7.452], [5.817, 3.26, 6.89], [13.033, 3.26, 6.89], [11.103, 8.173, 6.89], [7.748, -1.654, 6.89], [9.882, -1.759, 6.614], [7.951, 3.155, 6.614], [15.168, 3.155, 6.614], [13.237, 8.068, 6.614], [12.018, -1.769, 6.505], [10.087, 3.144, 6.505], [17.304, 3.144, 6.505], [4.801, -1.769, 6.505], [13.572, -0.297, 6.042], [11.641, 4.616, 6.042], [18.858, 4.616, 6.042], [6.356, -0.297, 6.042], [9.776, -3.684, 5.957], [7.845, 1.229, 5.957], [15.062, 1.229, 5.957], [13.131, 6.143, 5.957], [2.681, 1.328, 5.5], [9.898, 1.328, 5.5], [7.967, 6.242, 5.5], [15.183, 6.242, 5.5], [4.726, 1.009, 5.64], [11.942, 1.009, 5.64], [10.012, 5.922, 5.64], [17.228, 5.922, 5.64], [16.772, -0.506, 15.664], [14.86, 1.851, 16.498], [19.606, -2.97, 16.885], [19.741, 0.295, 15.832], [17.826, 2.429, 17.058], [23.866, -0.177, 15.619], [21.937, 2.52, 16.345], [21.051, 5.38, 16.409], [17.852, 5.356, 15.876], [25.049, 2.394, 17.042], [24.152, 5.267, 15.914], [20.119, 8.312, 15.879], [27.3, 5.897, 16.426], [25.084, 7.964, 17.619], [23.055, 9.843, 15.868], [16.423, -0.43, 19.325], [12.348, 0.681, 19.193], [18.826, -2.448, 19.611], [19.29, 0.626, 19.053], [14.926, 2.339, 19.442], [21.764, -0.967, 17.917], [21.521, 2.586, 19.361], [17.862, 3.958, 19.543], [23.955, 0.616, 19.375], [23.923, 4.572, 19.038], [20.508, 5.624, 19.308], [26.74, 2.384, 19.502], [26.774, 5.72, 19.383], [23.049, 7.468, 19.615], [20.212, 8.833, 18.844], [16.573, -2.39, 22.067], [13.524, -0.753, 22.067], [19.622, -4.028, 22.067], [19.297, -0.753, 22.067], [16.248, 0.885, 22.067], [13.199, 2.523, 22.067], [22.021, 0.885, 22.067], [18.972, 2.523, 22.067], [15.923, 4.16, 22.067], [24.746, 2.523, 22.067], [21.696, 4.16, 22.067], [18.647, 5.798, 22.067], [27.47, 4.16, 22.067], [24.421, 5.798, 22.067], [21.372, 7.436, 22.067], [17.264, -0.594, 24.766], [14.214, 1.044, 24.766], [20.313, -2.231, 24.766], [19.988, 1.044, 24.766], [16.939, 2.682, 24.766], [23.037, -0.594, 24.766], [22.712, 2.682, 24.766], [19.663, 4.32, 24.766], [25.761, 1.044, 24.766], [25.436, 4.32, 24.766], [22.387, 5.957, 24.766], [19.338, 7.595, 24.766], [28.16, 5.957, 24.766], [25.111, 7.595, 24.766], [22.062, 9.233, 24.766]]}, "structure_relaxed_by_DFT": {"cell_angstrom": [[9.147, -4.913, 0.0], [10.572, 9.826, 0.0], [0.0, 0.0, 30.266]], "elements": ["Ta", "Ta", "Ta", "Ta", "Ta", "Ta", "Ta", "Ta", "Ta", "Ta", "Ta", "Ta", "N", "N", "N", "N", "Ta", "Ta", "Ta", "Ta", "N", "N", "N", "N", "Ta", "Ta", "Ta", "Ta", "N", "N", "N", "N", "Ta", "Ta", "Ta", "Ta", "Ta", "Ta", "Ta", "Ta", "Ta", "Ta", "Ta", "Ta", "Ta", "Ta", "Ta", "Ta", "N", "N", "N", "N", "Ta", "Ta", "Ta", "Ta", "N", "N", "N", "N", "Ta", "Ta", "Ta", "Ta", "N", "N", "N", "N", "Ta", "Ta", "Ta", "Ta", "Ta", "Ta", "Ta", "Ta", "Ta", "Ta", "Ta", "Ta", "Ta", "Ta", "Ta", "Ta", "N", "N", "N", "N", "Ta", "Ta", "Ta", "Ta", "N", "N", "N", "N", "Ta", "Ta", "Ta", "Ta", "N", "N", "N", "N", "Ta", "Ta", "Ta", "Ta", "In", "In", "In", "In", "In", "In", "In", "In", "In", "In", "In", "In", "In", "In", "In", "In", "In", "In", "In", "In", "In", "In", "In", "In", "In", "In", "In", "In", "In", "In", "In", "In", "In", "In", "In", "In", "In", "In", "In", "In", "In", "In", "In", "In", "In", "In", "In", "In", "In", "In", "In", "In", "In", "In", "In", "In", "In", "In", "In", "In"], "positions_angstrom": [[5.224, 3.05, 14.671], [12.396, 3.074, 14.752], [10.361, 8.116, 14.63], [6.944, -1.658, 14.621], [11.662, -2.172, 14.1], [9.631, 2.811, 14.145], [16.784, 2.818, 14.182], [4.288, -2.127, 14.135], [9.242, -3.866, 13.682], [7.326, 0.956, 13.537], [14.514, 0.919, 13.648], [12.545, 5.892, 13.679], [2.16, 0.858, 13.278], [9.402, 0.891, 13.343], [7.441, 5.815, 13.318], [14.634, 5.799, 13.262], [4.292, 0.723, 12.992], [11.478, 0.779, 13.007], [9.52, 5.718, 12.986], [16.759, 5.686, 13.048], [5.785, 2.252, 12.813], [12.99, 2.262, 12.877], [11.034, 7.193, 12.84], [7.685, -2.629, 12.865], [9.161, -1.08, 12.554], [7.232, 3.836, 12.509], [14.421, 3.823, 12.537], [12.482, 8.752, 12.511], [11.301, -1.215, 12.244], [9.367, 3.717, 12.23], [16.553, 3.709, 12.244], [4.049, -1.235, 12.218], [4.32, 3.579, 11.92], [11.523, 3.588, 11.947], [9.562, 8.5, 11.93], [6.221, -1.346, 11.914], [1.97, 1.751, 11.348], [9.218, 1.756, 11.355], [7.245, 6.668, 11.358], [14.453, 6.653, 11.348], [6.26, 1.514, 10.865], [13.482, 1.515, 10.892], [11.544, 6.429, 10.886], [8.2, -3.395, 10.899], [11.12, -0.355, 10.249], [9.189, 4.56, 10.237], [16.398, 4.561, 10.246], [3.897, -0.357, 10.227], [13.262, -0.46, 9.996], [11.331, 4.453, 9.996], [18.548, 4.453, 9.996], [6.046, -0.46, 9.996], [8.183, -0.565, 9.728], [6.252, 4.348, 9.728], [13.469, 4.348, 9.728], [11.538, 9.261, 9.728], [2.437, 0.958, 9.438], [9.654, 0.958, 9.438], [7.723, 5.871, 9.438], [14.94, 5.871, 9.438], [3.898, 2.492, 9.107], [11.115, 2.492, 9.107], [9.184, 7.405, 9.107], [5.829, -2.422, 9.107], [6.024, 2.412, 8.883], [13.24, 2.412, 8.883], [11.31, 7.325, 8.883], [7.955, -2.501, 8.883], [10.093, -2.638, 8.646], [8.162, 2.275, 8.646], [15.379, 2.275, 8.646], [13.448, 7.188, 8.646], [5.882, 0.456, 8.083], [13.099, 0.456, 8.083], [11.168, 5.369, 8.083], [18.385, 5.369, 8.083], [2.764, 0.173, 7.452], [9.98, 0.173, 7.452], [8.05, 5.086, 7.452], [15.266, 5.086, 7.452], [5.817, 3.26, 6.89], [13.033, 3.26, 6.89], [11.103, 8.173, 6.89], [7.748, -1.654, 6.89], [9.882, -1.759, 6.614], [7.951, 3.155, 6.614], [15.168, 3.155, 6.614], [13.237, 8.068, 6.614], [12.018, -1.769, 6.505], [10.087, 3.144, 6.505], [17.304, 3.144, 6.505], [4.801, -1.769, 6.505], [13.572, -0.297, 6.042], [11.641, 4.616, 6.042], [18.858, 4.616, 6.042], [6.356, -0.297, 6.042], [9.776, -3.684, 5.957], [7.845, 1.229, 5.957], [15.062, 1.229, 5.957], [13.131, 6.143, 5.957], [2.681, 1.328, 5.5], [9.898, 1.328, 5.5], [7.967, 6.242, 5.5], [15.183, 6.242, 5.5], [4.726, 1.009, 5.64], [11.942, 1.009, 5.64], [10.012, 5.922, 5.64], [17.228, 5.922, 5.64], [16.767, -0.616, 15.722], [14.86, 1.869, 16.381], [19.576, -2.949, 16.794], [19.685, 0.326, 15.791], [17.821, 2.463, 17.018], [23.922, -0.153, 15.614], [21.926, 2.632, 16.205], [20.948, 5.417, 16.389], [17.85, 5.4, 15.861], [25.029, 2.524, 17.007], [24.041, 5.318, 15.851], [20.102, 8.348, 15.892], [27.277, 5.809, 16.351], [25.115, 7.764, 17.543], [23.033, 9.866, 15.846], [16.443, -0.484, 19.166], [12.379, 0.663, 18.958], [18.889, -2.421, 19.487], [19.302, 0.705, 19.044], [14.938, 2.273, 19.329], [21.74, -0.956, 17.822], [21.534, 2.642, 19.207], [17.805, 4.093, 19.393], [23.942, 0.596, 19.221], [23.928, 4.637, 18.98], [20.524, 5.689, 19.256], [26.705, 2.401, 19.396], [26.783, 5.81, 19.308], [23.055, 7.518, 19.495], [20.189, 8.87, 18.891], [16.579, -2.407, 21.893], [13.53, -0.769, 21.893], [19.628, -4.044, 21.893], [19.303, -0.769, 21.893], [16.254, 0.869, 21.893], [13.205, 2.506, 21.893], [22.027, 0.869, 21.893], [18.978, 2.506, 21.893], [15.929, 4.144, 21.893], [24.751, 2.506, 21.893], [21.702, 4.144, 21.893], [18.653, 5.782, 21.893], [27.476, 4.144, 21.893], [24.426, 5.782, 21.893], [21.377, 7.42, 21.893], [17.269, -0.61, 24.592], [14.22, 1.028, 24.592], [20.318, -2.248, 24.592], [19.993, 1.028, 24.592], [16.944, 2.666, 24.592], [23.043, -0.61, 24.592], [22.718, 2.666, 24.592], [19.668, 4.303, 24.592], [25.767, 1.028, 24.592], [25.442, 4.303, 24.592], [22.393, 5.941, 24.592], [19.344, 7.579, 24.592], [28.166, 5.941, 24.592], [25.117, 7.579, 24.592], [22.068, 9.216, 24.592]]}, "work_of_adhesion_is_capped": "The calculated work to part is larger than the metal's own work of cohesion, so the work of adhesion is the latter. The work to part is the interface's, and a margin of under about 0.1 J/m² doesn't settle which would break first.", "notes_on_the_results": {"warnings": ["The first layer's atoms have moved sideways against one another by 1.1 Å in rms, so that layer has turned or rearranged under the rest of the film, and the results are for that structure. In PET-MAD this placing takes 2.66 J/m² to part, against a median of 2.65 for all 16.", "In every placing that PET-MAD tried, some atom left its layer, so this interface is not abrupt."]}, "run_times": ["search of a film's placings with PET-MAD (168 atoms): 230 s on 16 vCPUs (AMD EPYC).", "r²SCAN+rVV10 relaxation of a slab, 6 runs (60 to 168 atoms): 78 to 969 s each on 16 vCPUs (AMD EPYC, Intel Xeon)."]}